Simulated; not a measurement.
{"formula": "In2CrWO8", "space_group": "Cmmm", "property": "magnetic ground state among collinear orders", "method": {"name": "r²SCAN+U (U = 1 eV on Cr and 3 eV on W)", "program": "dft", "known_error": "On oxides and halides with a U in our tests, it told rightly whether a magnet has a net moment or is an antiferromagnet in 158 of 184, missed measured ordered moments by 0.3 μB on average, and gave an order to 10 of 11 that really have none. Its competing phases and elements may have used any of our builds. Put on one zero, their energies agreed within 0.13 meV per atom in nine of ten, but about one magnetic run in fifty ended in another state."}, "notes": ["The moments are spins alone, and a site's is that within a sphere whose radius is about 0.4 of its atom's shortest bond.", "A label such as O1 counts that element's sites, in the structure's order.", "The values with spin–orbit coupling rest on a further run, with no atom moved and the spins started along c. All the others leave it out."], "caution": "Some of these results are doubtful; see the notes after them.", "structure": {"cell": {"a": 6.615, "b": 6.87, "c": 6.182}, "sites": [["In", "4k", 0, 0, 0.2457], ["Cr", "2b", 0.5, 0, 0], ["W", "2c", 0.5, 0, 0.5], ["O", "4g", 0.2231, 0, 0], ["O", "4h", 0.2121, 0, 0.5], ["O", "8n", 0, 0.3202, 0.2596]], "relaxed_in": "r²SCAN+U (U = 1 eV on Cr and 3 eV on W)", "starting_structure": "a calculated one from the Alexandria database"}, "values": {"magnetic_order": "antiferromagnetic", "kind_of_order_is_decided_in_this_method": true, "net_moment_μB_per_formula_unit": 0.0, "site_moments_μB": {"Cr": [1.77, -1.77], "O1": [0.09, -0.09]}, "with_spin_orbit": {"sizes_of_spin_moments_μB": {"Cr": 1.77}}, "without_it_on_the_same_k_points": {"sizes_of_spin_moments_μB": {"Cr": 1.77}}, "list_of_orders": [{"order": "the ground state's order (spins opposed in half of the Cr–Cr pairs at 4.77 Å and all at 6.18 Å)", "energy_meV_per_magnetic_atom": -3.0}, {"order": "spins opposed in all of the Cr–Cr pairs at 4.77 Å and all at 6.18 Å", "energy_meV_per_magnetic_atom": -1.8}, {"order": "spins opposed in none of the Cr–Cr pairs at 4.77 Å and all at 6.18 Å", "energy_meV_per_magnetic_atom": -1.4}, {"order": "spins opposed in half of the Cr–Cr pairs at 4.77 Å and none at 6.18 Å", "energy_meV_per_magnetic_atom": -1.3}, {"order": "parallel spins", "energy_meV_per_magnetic_atom": 0}]}, "ground_state": {"method": "r²SCAN+U", "program": "dft", "energy_above_hull_meV_per_atom": 73}, "notes_on_the_results": {"notes": ["By their coarse meshes of k-points, the list's energies can be several meV off.", "Spins are opposed in half of the Cr–Cr pairs at 4.77 Å and in all at 6.18 Å. The spins form alternating (111) layers, 3.8 Å apart.", "This is the lowest state found from 11 collinear starts. The list's distances and energies, per Cr, are from rougher runs with fewer k-points, on the structure relaxed from parallel spins. With the full k-points, and relaxed only where that promised a gain, this state lies 3.0 meV per Cr below parallel spins. Relaxing this order promised next to no gain, so its structure is the one to which the parallel start relaxed. The list leaves out further states, from +0.3 up.", "The electrons with a U may settle in several states, and this is the lowest that a search found in this cell.", "In our tests on oxides of tetravalent or pentavalent Cr, so narrow a gap in r²SCAN with a U was typically a quarter of HSE06's. So it may be several times too narrow, though the only one that we could set against measurement was too wide."]}}